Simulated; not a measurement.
{"formula": "BaCuSeF", "space_group": "P4/nmm", "property": "relaxed structure and ground state", "method": {"name": "r²SCAN+D3", "program": "dft", "in_general": "The crystal is relaxed with density functional theory in a plane-wave PAW code, using r²SCAN+D3, with spin. That is r²SCAN, a meta-GGA functional, with the D3(BJ) correction for dispersion forces. DFT starts from a learned potential's guess (PET-MAD or PET-OMat) where that lies near the starting structure, and from the starting structure too where the guess goes far. A few collinear magnetic orders are tried wherever a moment survives, and the relaxation keeps the starting symmetry unless such an order lowers it. All this is at 0 K, for perfectly ordered crystals, without zero-point energy, spin–orbit coupling or a Hubbard U. D3 adds an attraction between pairs of atoms, whose strength goes by their elements and their numbers of neighbours. It is used with Becke–Johnson damping and without its three-body term. D4 has one, but its pair terms differ too, since they depend on charges and have other fitted numbers. In the binding between layers, chains or molecules, that difference outweighed the triples in about half of 38 crystals that we compared. For some elements the pairs' strength can change abruptly with the number of neighbours, which put steps of up to 75 meV per atom in the energies of their measured crystals as we scaled the cells. Such steps turned up with Cr, Mn, Fe, Co, Ni, Ge, Mo, Tc, Ru, Pd, In, Sn, W, Re, Tl and Pb, though seldom with some of them."}, "values": {"volume_Å3_per_atom": 20.06, "density_g_per_cm3": 6.18, "formation_energy_eV_per_atom": -2.263, "band_gap_eV": 1.72, "least_direct_gap_eV": 1.72, "magnetic_order": "none"}, "structure": {"origin_choice": 2, "cell": {"a": 4.196, "c": 9.113}, "sites": [["Ba", "2c", 0.25, 0.25, 0.3282], ["Cu", "2a", 0.75, 0.25, 0], ["Se", "2c", 0.25, 0.25, 0.8475], ["F", "2b", 0.75, 0.25, 0.5]], "relaxed_in": "r²SCAN+D3", "starting_structure": "a calculated one from the Materials Project", "before_relaxation": {"space_group": "P4/nmm", "origin_choice": 2, "cell": {"a": 4.264, "c": 9.247}, "sites": [["Ba", "2c", 0.25, 0.25, 0.3276], ["Cu", "2a", 0.75, 0.25, 0], ["Se", "2c", 0.25, 0.25, 0.8488], ["F", "2b", 0.75, 0.25, 0.5]]}}, "notes_on_the_results": {"notes": ["Relaxed BaCuSeF: space group P4/nmm, 8 atoms in the primitive cell, 20.06 Å³ per atom, 6.18 g/cm³", "Neighbours: Ba has 4 F at 2.62 Å and 4 Se at 3.37 Å [BaF₄Se₄ square antiprism]. Cu has 4 Se at 2.52 Å and 4 Cu at 2.97 Å [CuSe₄ tetrahedron]. Se has 4 Cu at 2.52 Å and 4 Ba at 3.37 Å. F has 4 Ba at 2.62 Å. The shortest Ba–Cu distance is 3.65 Å.", "Formation energy: −2.263 eV per atom, from bcc Ba (space group Im-3m), fcc Cu (space group Fm-3m), trigonal Se (space group P3_121) and F₂ molecules.", "Magnetism: no moments survive from a start with parallel spins.", "Band gap (r²SCAN+D3): 1.72 eV, direct, at Γ."]}, "run_times": {"this_calculation": ["r²SCAN+D3 single point, 2 runs (8 atoms): 7 s (256 k-points) and 10 s (64 k-points, spin-polarised) on 4 vCPUs (AMD EPYC).", "r²SCAN+D3 relaxation (8 atoms, 64 k-points, 6 steps): 13 s on 4 vCPUs (AMD EPYC).", "r²SCAN+D3 single point with band energies, 2 runs (8 atoms, 64 k-points): 7 s (bands at 3 k-points) and 9 s (bands at 58 k-points) on 4 vCPUs (AMD EPYC).", "s-dftd3, D3 dispersion energies at several volumes (8 atoms): 2 s on 4 vCPUs (AMD EPYC).", "Together these used 3.2 vCPU-minutes."]}}